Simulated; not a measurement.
{"formula": "RbKSiSe2S", "space_group": "C2/m", "property": "spin–orbit splittings at the band edges", "method": {"name": "r²SCAN with spin–orbit coupling", "program": "dft", "known_error": "In our tests on 11 semiconductors with no atom heavier than tellurium, r²SCAN's split-off energies were typically 5% under the measured ones (in Carrier and Wei, arXiv:cond-mat/0403409), while its gaps are usually too narrow, and its spin splittings have had only one test against measurement (Sakano et al., arXiv:1205.3005)."}, "notes": ["The bands, and so the gap, were made self-consistent with spin–orbit coupling, with no atom moved.", "The crystal has an inversion, which with time reversal keeps every level twofold, so no band's spins are split.", "Coordinates of k are in the reciprocal axes of the conventional cell.", "The remaining notes are on the crystal's structure and ground state.", "The gap in r²SCAN+rVV10 is typically 20 to 30% too narrow, by our tests."], "structure": {"cell": {"a": 13.51, "b": 6.873, "c": 9.571, "beta": 124.58}, "sites": [["Rb", "4i", 0.0825, 0, 0.3592], ["K", "4i", 0.3094, 0, 0.1891], ["Si", "4i", 0.3882, 0, 0.8262], ["Se", "4i", 0.2088, 0, 0.7848], ["Se", "4i", 0.3923, 0, 0.5975], ["S", "4g", 0, 0.264, 0]], "relaxed_in": "r²SCAN+rVV10", "starting_structure": "a calculated one from the Open Quantum Materials Database"}, "values": {"r²SCAN_gap_without_the_coupling_eV": 2.86, "r²SCAN_gap_with_the_coupling_eV": 2.85, "valence_top_at": "zone-boundary point k = (1, 0, −0.5)", "conduction_bottom_at": "zone-boundary point k = (1, 0, −0.5)", "valence_spin_splitting_meV": 0, "valence_spin_splitting_coefficient_α_eV_Å": 0, "conduction_spin_splitting_meV": 0, "conduction_spin_splitting_coefficient_α_eV_Å": 0}, "ground_state": {"method": "r²SCAN+rVV10", "program": "dft", "energy_above_hull_meV_per_atom": 6, "magnetic_order": "none"}, "notes_on_the_results": {"notes": ["Without the coupling, neither edge is a threefold level that lies clear of the other bands, so no split-off energy is given."]}, "run_times": {"this_property": ["r²SCAN single point, 2 runs (12 atoms): 13 s (30 k-points) and 18 s (108 k-points) on 4 vCPUs (Intel Xeon).", "r²SCAN single point with band energies (12 atoms, 30 k-points, bands at 62 k-points): 13 s on 16 vCPUs (Intel Xeon).", "r²SCAN single point with band energies (12 atoms, 30 k-points, bands at 10 k-points): 11 s on 4 vCPUs (Intel Xeon).", "r²SCAN+SOC single point with band energies (12 atoms, 30 k-points, with a search for the band edges over many further k-points): 52 s on 16 vCPUs (Intel Xeon).", "Together these used 20 vCPU-minutes."]}}